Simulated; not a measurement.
{"formula": "SeO2", "space_group": "P4_2/mbc", "property": "relaxed structure and ground state", "method": {"name": "LDA", "program": "dft", "in_general": "The crystal is relaxed with density functional theory in a plane-wave PAW code, using LDA, the local density approximation, with spin. DFT starts from a learned potential's guess (PET-MAD or PET-OMat) where that lies near the starting structure, and from the starting structure too where the guess goes far. A few collinear magnetic orders are tried wherever a moment survives, and the relaxation keeps the starting symmetry unless such an order lowers it. All this is at 0 K, for perfectly ordered crystals, without zero-point energy, spin–orbit coupling, a Hubbard U or long-range dispersion forces.", "caveats": ["Its PAW files were made for PBE, and in tests two programs' LDA formation energies typically differed by 0.01 eV per atom, and by 0.02 in oxides."]}, "values": {"volume_Å3_per_atom": 13.54, "density_g_per_cm3": 4.54, "formation_energy_eV_per_atom": -0.949, "band_gap_eV": 3.57, "least_direct_gap_eV": 3.69, "magnetic_order": "none"}, "structure": {"cell": {"a": 8.068, "c": 4.99}, "sites": [["Se", "8h", 0.1341, 0.2052, 0], ["O", "8g", 0.3655, 0.8655, 0.25], ["O", "8h", 0.0668, 0.8295, 0]], "relaxed_in": "LDA", "starting_structure": "a measured one from the Crystallography Open Database", "before_relaxation": {"space_group": "P4_2/mbc", "cell": {"a": 8.362, "c": 5.061}, "sites": [["Se", "8h", 0.1337, 0.2102, 0], ["O", "8g", 0.362, 0.862, 0.25], ["O", "8h", 0.0571, 0.8249, 0]]}}, "measured": ["Measured at 286 K: a = 8.362 Å and c = 5.061 Å (Ståhl et al., Zeitschrift für Kristallographie 202, 99, 1992; COD 9008418). The relaxed volume is 8.2% smaller. In the measured cell, the relaxed fractional coordinates put every atom within 0.09 Å of its measured place."], "notes_on_the_results": {"notes": ["Relaxed SeO₂: space group P4_2/mbc, 24 atoms in the primitive cell, 13.54 Å³ per atom, 4.54 g/cm³", "Neighbours: Se has 3 O (1 at 1.64 and 2 at 1.80 Å) [SeO₃ trigonal pyramid]. O1 has 2 Se at 1.80 Å (119° apart). O2 has 1 Se at 1.64 Å.", "The strongest bonds, judged by their lengths, form chains, and the shortest contact between those is Se–O at 2.61 Å.", "Formation energy: −0.949 eV per atom, from trigonal Se (space group P3_121) and O₂ molecules.", "Magnetism: no moments survive from a start with parallel spins.", "Band gap (LDA): 3.57 eV, indirect, from Z to M. The least direct gap is 3.69 eV, at Z."]}, "run_times": {"this_calculation": ["LDA single point (24 atoms, 24 k-points, spin-polarised): 16 s on 4 vCPUs (AMD EPYC).", "LDA relaxation (24 atoms, 24 k-points, 10 steps): 23 s on 4 vCPUs (AMD EPYC).", "LDA relaxation (24 atoms, 128 k-points, 2 steps): 13 s on 16 vCPUs (Intel Xeon).", "LDA single point with band energies, 3 runs (24 atoms, 24 k-points): from 10 s (bands at 6 k-points) to 22 s (bands at 38 k-points) on 4 vCPUs (AMD EPYC), summing to 45 s.", "Together these used 9.1 vCPU-minutes."]}}